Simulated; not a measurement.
{"formula": "C20H17NO", "space_group": "P-1", "property": "effective masses", "method": {"name": "r²SCAN+rVV10 without spin–orbit coupling or phonons, as the bare bands' conductivity masses, averaged over each edge's carriers at 300 K", "program": "The DFT code and BoltzTraP2 26.3.1"}, "notes": ["A carrier's mass is the harmonic mean over directions.", "The distance to the next band is the least at one k-point, among the states within 0.1 eV of the edge.", "A density-of-states mass gives the effective density of states at 300 K, and can lie under the conductivity mass where a band isn't parabolic.", "Values are capped at 50 mₑ. A heavier mass is only rough, and the interpolation's noise can make it far too light.", "Coordinates of k are in the reciprocal axes of the conventional cell.", "The remaining notes are on the crystal's structure and ground state.", "In a crystal of molecules, the gap in r²SCAN+rVV10 was typically 35 to 45% narrower than by G₀W₀ in our tests."], "values": {"electron_mass_mₑ": 6.9, "electron_masses_by_direction_mₑ": {"at 19° from the normal to the ab plane": 4.7, "at 8° from [11−1]": 6.8, "at 20° from [1−10]": 13}, "electron_density_of_states_mass_mₑ": 7.5, "effective_density_of_conduction_states_at_300_K_per_cm3": 5.2e+20, "conduction_bottom_at": "near k = (0.17, 0.25, 0.08)", "distance_to_the_next_conduction_band_eV": 0.02, "hole_mass_mₑ": 12, "hole_masses_by_direction_mₑ": {"at 5° from c": 5.7, "at 13° from the normal to the ac plane": 14, "at 4° from the normal to the bc plane": "over 50"}, "hole_density_of_states_mass_mₑ": 7.9, "effective_density_of_valence_states_at_300_K_per_cm3": 5.6e+20, "valence_top_at": "zone-boundary point k = (0.5, 0, 0)", "distance_to_the_next_valence_band_eV": 0.01}, "structure": {"cell": {"a": 7.635, "b": 10.1, "c": 11.23, "alpha": 115.61, "beta": 111.42, "gamma": 90.59}, "sites": [["C", "2i", 0.0509, 0.4271, 0.1219], ["C", "2i", 0.0648, 0.6421, 0.3857], ["C", "2i", 0.0966, 0.4732, 0.7088], ["C", "2i", 0.1005, 0.5827, 0.8401], ["C", "2i", 0.1809, 0.9081, 0.801], ["C", "2i", 0.2101, 0.5443, 0.2156], ["C", "2i", 0.2175, 0.6506, 0.3485], ["C", "2i", 0.2206, 0.0585, 0.6793], ["C", "2i", 0.2432, 0.0512, 0.8051], ["C", "2i", 0.2649, 0.481, 0.6731], ["C", "2i", 0.2831, 0.2028, 0.5593], ["C", "2i", 0.2865, 0.3421, 0.559], ["C", "2i", 0.2862, 0.0775, 0.4401], ["C", "2i", 0.2928, 0.1914, 0.6881], ["C", "2i", 0.2797, 0.9482, 0.19], ["C", "2i", 0.2952, 0.0867, 0.3221], ["C", "2i", 0.3073, 0.3531, 0.4451], ["C", "2i", 0.3123, 0.2276, 0.3286], ["C", "2i", 0.3334, 0.1823, 0.9358], ["C", "2i", 0.397, 0.3111, 0.9352], ["H", "2i", 0.045, 0.3447, 0.018], ["H", "2i", 0.0719, 0.7236, 0.49], ["H", "2i", 0.0573, 0.836, 0.7011], ["H", "2i", 0.1437, 0.9288, 0.8917], ["H", "2i", 0.1462, 0.9611, 0.5746], ["H", "2i", 0.1313, 0.9115, 0.1082], ["H", "2i", 0.2256, 0.6726, 0.9126], ["H", "2i", 0.2959, 0.8441, 0.8072], ["H", "2i", 0.2853, 0.9701, 0.4401], ["H", "2i", 0.3158, 0.4612, 0.4473], ["H", "2i", 0.3288, 0.5525, 0.1862], ["H", "2i", 0.3441, 0.7387, 0.4241], ["H", "2i", 0.3282, 0.2408, 0.2421], ["H", "2i", 0.3174, 0.8556, 0.2135], ["H", "2i", 0.3567, 0.1851, 0.0381], ["H", "2i", 0.3708, 0.9683, 0.1416], ["H", "2i", 0.467, 0.4142, 0.0361], ["O", "2i", 0.376, 0.5998, 0.7276], ["N", "2i", 0.3805, 0.3163, 0.8151]], "relaxed_in": "r²SCAN+rVV10", "starting_structure": "a measured one from the Crystallography Open Database"}, "ground_state": {"method": "r²SCAN+rVV10", "program": "dft", "energy_above_hull_meV_per_atom": 167, "magnetic_order": "none"}, "notes_on_the_results": {"notes": ["Holes, whose edge lies at the zone-boundary point k = (0.5, 0, 0): 5.70 mₑ at 5° from c, 14.4 at 13° from the normal to the ac plane and 75 at 4° from the normal to the bc plane, with a harmonic mean of 11.6. Their density-of-states mass, with all bands and valleys, is 7.89 mₑ. At the edge's own wavevector, the next band lies 0.15 eV lower. Among the states within 0.1 eV of the edge, that vertical distance falls to about 0.01 eV.", "The remaining notes are on the crystal's structure and ground state.", "Its volume ends 9% smaller than in the measured structure from which it began. The calculation leaves out thermal and zero-point expansion."], "on_the_method": {"known_error": "We have no test on crystals of molecules or on bands as narrow as its electrons' and holes', whose masses depend strongly on the functional, and whose real carriers often hop as small polarons."}}, "run_times": {"this_property": ["r²SCAN+rVV10 single point with band energies, 7 runs (78 atoms, 18 k-points): from 7 s (bands at 1 k-point) to 44 s (bands at 320 k-points) on 16 vCPUs, summing to 3.7 min.", "BoltzTraP2, band interpolation and Boltzmann transport (78 atoms, 9 bands, 509 irreducible k-points): 20 s on 4 vCPUs (AMD EPYC).", "Together these used 61 vCPU-minutes."]}}